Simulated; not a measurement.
{"formula": "Zn2SeS", "space_group": "P-4m2", "property": "point defect", "of": {"defect": "interstitial H"}, "method": {"name": "HSE06 supercell at one k-point, with the atoms held where r²SCAN left them after a search in PBEsol, and corrected for its size", "program": "VASP 6.6.1, with our DFT code for the band gap and the permittivities, and pydefect 0.10.1 for the correction", "known_error": "Hydrogen's levels were 0.09 eV from measured ones on average in eight semiconductors."}, "notes": ["Charges from +1 to −1 were calculated, in a supercell of 48 atoms whose images lie 10.3 Å apart. There, at one mean-value k-point, away from Γ, VASP relaxed eleven defect structures with PBEsol, and then, with r²SCAN, the best at each charge that the defect held. A relaxation stops, often at its first step in the second functional, once it is predicted to gain under 4 meV more in the first or 8 meV in the second, and that gain is counted. One that runs out of steps may have up to 50 meV left. The size correction (after Kumagai and Oba) uses a static permittivity of 9.0.", "Only its likeliest places were calculated, so a lower one may have been missed. Only the nearest neighbours are listed, so longer bonds may be left out.", "The remaining notes are on the crystal's structure and ground state.", "The gap in r²SCAN is typically 20 to 30% too narrow, by our tests."], "caution": "Some of these results are doubtful; see the notes after them.", "values": {"host_band_gap_eV": 2.76, "stable_charges": [1, -1], "transition_levels": [{"charges": "+1/-1", "above_valence_band_eV": 1.9, "below_conduction_band_eV": 0.86}]}, "structure": {"cell": {"a": 3.909, "c": 5.527}, "sites": [["Zn", "2g", 0, 0.5, 0.2629], ["Se", "1a", 0, 0, 0], ["S", "1c", 0.5, 0.5, 0.5]], "relaxed_in": "r²SCAN", "starting_structure": "a calculated one from the Materials Project"}, "ground_state": {"method": "r²SCAN", "program": "our DFT code", "energy_above_hull_meV_per_atom": 10, "magnetic_order": "none"}, "notes_on_the_results": {"notes": ["VASP then ran HSE06 on four of the defect's structures and on the perfect cell, with the atoms held. Those are the states that were stable in r²SCAN or might become so, and the hybrid hasn't tested any other charge. The valence-band top is the perfect cell's highest level, moved by r²SCAN's step from its k-point to the true top, and the gap of 2.8 eV is HSE06's by our DFT code.", "As the Fermi level rises through the gap, the defect's charge goes from +1 to −1. (+1/−1) lies 1.90 eV above the valence-band top and 0.86 eV below the conduction-band bottom. It takes more than one electron at once (negative U), and there the charge 0 lies 0.72 eV higher.", "Counting from the valence-band top, the study from r²SCAN's energies, in the same gap, has (+1/−1) at 1.80 eV.", "At a charge of +1, it has 1 S at 1.36 Å, and one Zn atom has moved 0.8 Å away from it. At a charge of −1, it has 2 Zn at 1.78 to 1.83 Å.", "HSE06 often makes so wide a gap too narrow, by a few tenths of an eV or, in the widest, by over 2 eV, so levels may lie further from one edge or both than is given, and one just inside the true gap may be missed."]}, "run_times": {"this_property": ["Our DFT code, r²SCAN single point (4 atoms, 96 k-points): 10 s on 4 vCPUs (AMD EPYC 7R43).", "Our DFT code, HSE06 single point (4 atoms, 108 k-points): 9 s on 16 vCPUs (Intel Xeon).", "Our DFT code, r²SCAN single point with band energies (4 atoms, 216 k-points, bands at 4 k-points): 4 s on 4 vCPUs (AMD EPYC 9R45).", "Our DFT code, r²SCAN DFPT Γ-point phonons, permittivity and Born charges with their ground state (4 atoms, 245 k-points, further k-points of its own for the field's response): 20 s on 4 vCPUs (AMD EPYC 9R45).", "pydefect, finite-size charge corrections, 17 runs: 2 to 3 s each on 4 vCPUs, summing to 35 s.", "Its runs, timed or not, include those on the perfect crystal, and the semilocal search for the defect's structures."]}}